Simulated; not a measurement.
{"formula": "C16H20AuN4NaO4S6", "space_group": "P-1", "property": "band gap", "method": {"name": "HSE06, without phonons or spin–orbit coupling, but for the values that name the coupling", "program": "dft", "known_error": "In our tests on 150 semiconductors to which it gave 1 to 4 eV, HSE06 missed the measured gap by 0.3 eV on average, and was up to about 1 eV too narrow in ionic ones."}, "notes": ["The change that spin–orbit coupling makes to the gap is from HSE06 made self-consistent with it.", "Coordinates of k are in the reciprocal axes of the conventional cell."], "values": {"band_gap_eV": 2.17, "gap_type": "direct", "valence_top_at": "zone-boundary point k = (0.5, −0.5, 0)", "conduction_bottom_at": "zone-boundary point k = (0.5, −0.5, 0)", "least_direct_gap_eV": 2.17, "band_gap_with_spin_orbit_eV": 2.16, "least_direct_gap_with_spin_orbit_eV": 2.16}, "structure": {"cell": {"a": 7.26, "b": 9.083, "c": 9.941, "alpha": 64.23, "beta": 77.7, "gamma": 87.15}, "sites": [["Na", "1a", 0, 0, 0], ["Au", "1b", 0, 0, 0.5], ["C", "2i", 0.0169, 0.5554, 0.3088], ["C", "2i", 0.053, 0.3911, 0.3673], ["C", "2i", 0.163, 0.669, 0.2762], ["C", "2i", 0.2003, 0.3524, -0.0014], ["C", "2i", 0.2348, 0.3365, 0.3989], ["C", "2i", 0.3249, 0.7914, 0.8897], ["C", "2i", 0.3456, 0.6144, 0.3064], ["C", "2i", 0.3794, 0.4466, 0.3698], ["O", "2i", 0.1993, 0.2135, 0.9678], ["O", "2i", 0.2647, 0.9548, 0.845], ["N", "2i", 0.1554, 0.833, 0.213], ["N", "2i", 0.4709, 0.7389, 0.2652], ["H", "2i", 0.1214, 0.4028, 0.711], ["H", "2i", 0.1075, 0.3217, 0.1099], ["H", "2i", 0.1486, 0.4597, 0.9122], ["H", "2i", 0.2043, 0.7041, 0.931], ["H", "2i", 0.2613, 1.0039, 0.7369], ["H", "2i", 0.3011, 0.2299, 0.8798], ["H", "2i", 0.342, 0.3837, 0.0032], ["H", "2i", 0.3989, 0.7636, 0.982], ["H", "2i", 0.4221, 0.779, 0.7952], ["H", "2i", 0.5157, 0.4045, 0.3954], ["S", "2i", 0.1299, 0.7467, 0.5996], ["S", "2i", 0.2829, 0.1283, 0.4722], ["S", "2i", 0.3613, 0.9072, 0.1967]], "relaxed_in": "r²SCAN+rVV10", "starting_structure": "a measured one from the Crystallography Open Database"}, "ground_state": {"method": "r²SCAN+rVV10", "program": "dft", "energy_above_hull_meV_per_atom": 215, "band_gap_eV": 1.54, "band_gap_with_spin_orbit_eV": 1.53, "magnetic_order": "none"}, "run_times": {"this_property": ["HSE06 single point with band energies (52 atoms, 24 k-points, bands at 4 k-points): 58 s on 32 vCPUs (AMD EPYC).", "HSE06 single point with band energies (52 atoms, 8 k-points, bands at 1 k-point): 29 s on 16 vCPUs (AMD EPYC).", "HSE06+SOC single point with band energies (52 atoms, 8 k-points, bands at 1 k-point): 2.4 min on 32 vCPUs (AMD EPYC).", "Together these used 1.9 vCPU-hours."]}}